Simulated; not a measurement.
{"formula": "BiMnIrO6", "space_group": "P4_2nm", "property": "magnetic ground state among collinear orders", "method": {"name": "r²SCAN+U (U = 1.7 eV on Mn)", "program": "dft", "known_error": "On oxides and halides with a U in our tests, it told rightly whether a magnet has a net moment or is an antiferromagnet in 158 of 184, missed measured ordered moments by 0.3 μB on average, and gave an order to 10 of 11 that really have none. Its competing phases and elements may have used one too. Put on one zero, their energies agreed within 0.13 meV per atom in nine of ten, but about one magnetic run in fifty ended in another state."}, "notes": ["The moments are spins alone, and a site's is that within a sphere whose radius is about 0.4 of its atom's shortest bond. That holds only a third to three quarters of a 4d or 5d ion's spin.", "A label such as O3 counts that element's sites, in the structure's order.", "The values with spin–orbit coupling rest on a further run, with no atom moved and the spins started along c. All the others leave it out.", "The magnetic orders were compared without spin–orbit coupling, which is strong on Ir, and can change which is lowest."], "caution": "Some of these results are doubtful; see the notes after them.", "structure": {"cell": {"a": 4.683, "c": 9.727}, "sites": [["Bi", "2a", 0, 0, 0], ["Mn", "2a", 0, 0, 0.3312], ["Ir", "2a", 0, 0, 0.6689], ["O", "4c", 0.1789, 0.1789, 0.5032], ["O", "4c", 0.1971, 0.1971, 0.822], ["O", "4c", 0.2092, 0.2092, 0.1742]], "relaxed_in": "r²SCAN+U (U = 1.7 eV on Mn)", "starting_structure": "a calculated one from the Alexandria database"}, "values": {"magnetic_order": "antiferromagnetic", "kind_of_order_is_decided_in_this_method": false, "net_moment_μB_per_formula_unit": 0.0, "site_moments_μB": {"Mn": [3.62, -3.62], "Ir": [0.55, -0.55], "O3": [0.15, -0.15]}, "with_spin_orbit": {"sizes_of_spin_moments_μB": {"Mn": 3.62, "Ir": 0.51}}, "without_it_on_the_same_k_points": {"sizes_of_spin_moments_μB": {"Mn": 3.62, "Ir": 0.55}}, "list_of_orders": [{"order": "the ground state's order (spins opposed in none of the Ir–Mn pairs at 3.19 Å, half at 3.71 Å and all of the Mn–Mn pairs at 4.73 Å)", "energy_meV_per_magnetic_atom": -46}, {"order": "Ir opposed to Mn (spins opposed in all of the Ir–Mn pairs at 3.19 Å, all at 3.71 Å and none of the Mn–Mn pairs at 4.73 Å)", "energy_meV_per_magnetic_atom": -46}, {"order": "spins opposed in none of the Ir–Mn pairs at 3.19 Å, all at 3.71 Å and none of the Mn–Mn pairs at 4.73 Å", "energy_meV_per_magnetic_atom": -41}, {"order": "parallel spins", "energy_meV_per_magnetic_atom": 0}]}, "ground_state": {"method": "r²SCAN+U", "program": "dft", "energy_above_hull_meV_per_atom": 97}, "notes_on_the_results": {"notes": ["By their coarse meshes of k-points, the list's energies can be several meV off.", "The magnetic order is undecided, since the lowest states are too close to rank with confidence. One of them has a net moment of 2.9 μB per formula unit, and the values are for another. Spins are parallel out to 3.28 Å, and opposed in half of the Ir–Mn pairs at 3.67 Å and in all of the Ir–Ir pairs at 4.68 Å.", "This is the lowest state found from 15 collinear starts. The list's distances and energies, per Mn or Ir atom, are from rougher runs with fewer k-points, on the structure relaxed from parallel spins. With the two compared states relaxed and with the full k-points, this state lies 62 meV per Mn or Ir atom below parallel spins. The list leaves out further states, from −33 up.", "The electrons with a U may settle in several states, and this is the lowest that a search found in this cell.", "The crystal comes out as a metal with its U, which suits insulators: a U favours moments, and an order of charges or orbitals that would open a gap can be missed."]}}